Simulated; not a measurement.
{"material": "amorphous SiO₂/largely crystalline HfO₂ with an oxide layer of 75% Li and 25% W", "family": "dipole layers between amorphous silica and largely crystalline hafnia", "design": {"dopant": "Li", "codopant": "W", "share": 25}, "added_cations_1e14_per_cm2": {"Li": 5.44, "W": 1.81}, "method": "Learned potentials made this structure. NEP89 quenched the two films, and PET-MAD relaxed them, and then, with every mass set to 25 u, melted the middle of the stack at 5000 K, held it at 3200 K for 4.5 ps, cooled it to 1400 K in 9 ps and then to 100 K, and relaxed it. r²SCAN at 500 eV (PAW, Γ point, dipole correction) then relaxed it for up to 12 steps, towards 0.12 eV/Å. Atoms tagged 0 stayed where the potentials put them, and those tagged 2 moved as one body. The undoped stacks' and crystalline oxides' values were calculated beforehand in the DFT code, with the same PAW files. A threshold shift is the vacuum step of a blank, which is the same stack with a layer of HfO₂, less this stack's.", "check_against_measurements": "This method missed its check: for six elements, differences between mean shifts were 0.32 V off, where 0.25 was allowed and predicting no change gives 0.44. That supports a large change's direction, and not its size. The other quantities are unchecked. No measured shift was compared for Li. No measured shift was compared for W.", "limits": "There is no silicon channel, gate metal or fixed charge, and the layer was put at the interface by hand. The potentials have no explicit long-range electrostatics. PET-MAD's energies favour large dipoles more than r²SCAN's do, so it probably exaggerates differences between layers. The slab's free faces can set its gap. The melt's height is fixed by an assumed volume for each oxide, which the added thickness mostly repeats.", "note": "This is one small glass. Its step scatters from glass to glass by 0.6 to 1.2 V, depending on the layer, so only the mean of many is a prediction. A state's shares are as the DFT code divides it among the atoms, and another division would give other shares.", "zero_of_the_shifts": "The blank only adds HfO₂ to HfO₂, which should shift nothing, yet its vacuum step lies 0.26 ± 0.05 V from that of the stack with no layer, for an unknown cause. So the zero of these shifts is unsure by about that much, and those from the blank were mostly more negative than the measured ones.", "threshold_shift_of_all_cells_V": {"mean": -0.741, "standard_error": 0.079, "cells": 127, "mean_from_the_stack_with_no_layer": -0.474}, "r2SCAN": {"vacuum_step_hafnia_less_silica_eV": 0.146, "slab_gap_eV": 3.272, "highest_filled_state_shares": {"O": 0.95, "Si": 0.0, "Hf": 0.05, "Li": 0.0, "W": 0.0}, "lowest_empty_state_shares": {"O": 0.41, "Si": 0.03, "Hf": 0.04, "Li": 0.01, "W": 0.52}, "threshold_shift_V": -2.073, "largest_force_left_eV_per_angstrom": 0.09, "dopants": {"Li": {"effective_coordination_number": 2.85, "oxygen_bond_angstrom": 1.926, "share_of_its_oxygens_on_Si": 0.62, "share_of_its_oxygens_on_Hf": 0.38}, "W": {"effective_coordination_number": 4.79, "oxygen_bond_angstrom": 1.84, "share_of_its_oxygens_on_Si": 0.1, "share_of_its_oxygens_on_Hf": 0.8}}, "Si_O_Si_bridges": 43, "oxygens_on_one_Si": 10, "O_O_bonds": 0}, "structure_from_the_learned_potentials": {"cell_angstrom": [10.5, 10.5, 28.0], "elements": "O O O O Si O O Si Si Si O O Si O O O O Si Si O O O O O Si Si O Si O O O O O Si Si Si O Si Si Si Si O O O O O O Si O O O O O O O O O O Si Si Si O O Si O O Si O O O Si O O O O O Hf O O Hf O O O O Hf O O O O O O O Hf O Hf O Hf O O Hf O O Hf Hf Hf Hf O Hf Hf O O Hf O O Hf O O O O O O Hf Hf O Hf O O O O O Hf Hf Hf O O Hf O Hf O O Hf O O O O Li W Li Li O O W O O Li O O O Li Li O", "tags": "10110100000110001001000101100101011111111000110110010101111011101001000121111222212212211111221112221112111221121212212121112112121222221221122211111111111111111", "positions_angstrom": [[3.118, 7.969, 8.1], [8.428, 9.501, 7.231], [1.31, 2.513, 9.354], [1.686, 6.473, 11.365], [6.46, 1.243, 5.754], [7.139, 6.294, 11.372], [7.334, 5.438, 5.471], [0.918, 10.482, 6.269], [5.293, 10.36, 7.999], [8.407, 6.592, 5.93], [3.147, 2.494, 5.837], [1.541, 1.125, 11.563], [8.356, 6.843, 12.288], [2.041, 4.934, 5.808], [6.105, 4.55, 7.721], [6.341, 0.931, 7.347], [5.11, 10.336, 9.541], [0.314, 2.493, 8.081], [7.405, 8.448, 7.926], [3.388, 9.802, 11.567], [0.814, 1.424, 6.991], [8.409, 8.034, 5.099], [5.873, 8.886, 7.538], [5.215, 5.926, 9.548], [0.693, 5.272, 6.675], [4.894, 9.873, 11.065], [5.571, 0.75, 11.694], [3.574, 0.929, 5.883], [9.287, 2.164, 8.474], [4.996, 2.918, 9.787], [3.861, 0.274, 7.358], [0.292, 6.122, 16.852], [2.281, 0.068, 5.37], [1.58, 7.865, 8.178], [2.084, 5.222, 12.356], [0.988, 2.513, 10.962], [3.632, 3.185, 14.0], [0.705, 7.716, 11.134], [8.85, 1.678, 10.026], [4.718, 4.18, 13.302], [8.374, 8.976, 14.383], [7.872, 6.982, 7.422], [10.147, 10.115, 5.32], [5.003, 0.852, 5.084], [9.637, 7.356, 11.4], [0.749, 8.183, 9.573], [0.218, 3.897, 7.34], [5.904, 2.251, 11.076], [7.099, 9.638, 15.091], [9.927, 5.966, 5.904], [1.153, 6.205, 7.903], [5.369, 8.3, 11.151], [7.592, 0.254, 5.094], [1.298, 5.516, 13.744], [3.555, 4.084, 7.848], [9.862, 2.477, 11.066], [8.793, 5.766, 13.368], [5.64, 3.315, 12.231], [2.046, 10.278, 12.335], [6.264, 4.364, 6.089], [6.147, 7.073, 10.358], [7.369, 2.224, 10.405], [1.587, 3.83, 11.653], [4.898, 4.13, 8.762], [9.043, 0.105, 10.159], [6.743, 2.852, 5.64], [3.355, 4.049, 6.222], [0.988, 9.037, 12.04], [0.94, 9.397, 7.472], [4.732, 4.597, 5.534], [8.635, 9.6, 5.622], [7.208, 8.054, 9.487], [4.539, 9.478, 21.1], [9.327, 7.916, 15.23], [0.553, 4.332, 18.851], [0.193, 2.417, 17.39], [5.434, 10.051, 16.185], [7.308, 0.732, 22.86], [2.01, 9.476, 20.894], [0.768, 2.478, 22.482], [7.307, 7.734, 22.872], [5.844, 7.898, 18.675], [7.307, 4.227, 22.866], [4.864, 4.232, 22.908], [2.785, 1.773, 14.991], [4.864, 7.726, 22.911], [4.543, 2.48, 21.095], [8.412, 7.722, 19.28], [6.087, 0.458, 17.942], [8.331, 4.24, 19.286], [3.055, 4.261, 19.194], [3.26, 7.679, 19.223], [6.013, 2.479, 22.489], [9.786, 9.478, 21.103], [1.859, 2.484, 18.689], [8.109, 2.62, 17.335], [6.928, 2.4, 18.809], [4.866, 0.731, 22.911], [7.259, 5.987, 20.911], [6.011, 9.478, 22.492], [8.356, 0.72, 19.304], [8.286, 6.02, 17.349], [9.506, 4.138, 17.49], [0.762, 5.979, 22.485], [9.754, 0.66, 17.736], [1.993, 9.61, 18.758], [0.692, 7.694, 18.959], [3.424, 7.728, 21.38], [6.007, 5.979, 22.492], [9.138, 1.003, 15.774], [0.498, 9.544, 17.265], [8.672, 7.73, 21.393], [4.512, 0.802, 15.165], [7.257, 9.48, 20.907], [6.925, 5.82, 18.766], [4.542, 5.98, 21.092], [10.12, 4.232, 22.913], [8.454, 9.436, 17.408], [2.061, 7.732, 22.858], [5.071, 8.011, 15.911], [9.788, 5.982, 21.099], [10.218, 5.895, 14.857], [7.168, 9.434, 18.885], [3.152, 0.763, 19.272], [3.428, 4.23, 21.377], [3.656, 9.321, 17.356], [2.901, 6.359, 17.112], [2.014, 2.481, 20.894], [5.863, 4.014, 18.77], [2.061, 4.226, 22.851], [1.718, 5.927, 18.772], [3.429, 0.729, 21.377], [8.675, 4.231, 21.392], [10.121, 0.73, 22.911], [9.79, 2.482, 21.099], [0.766, 9.476, 22.484], [9.47, 4.245, 15.458], [8.678, 0.73, 21.389], [2.061, 0.726, 22.848], [5.761, 4.892, 14.255], [9.704, 7.783, 17.576], [2.011, 5.985, 20.898], [10.118, 7.727, 22.916], [7.263, 2.484, 20.905], [2.785, 2.382, 16.893], [9.0, 9.582, 11.693], [4.276, 7.465, 17.523], [7.608, 4.249, 13.989], [4.614, 7.151, 8.018], [9.29, 10.174, 13.554], [0.7, 0.706, 19.137], [9.574, 1.458, 14.163], [3.703, 5.202, 12.473], [0.7, 2.19, 14.255], [5.8, 6.23, 15.442], [2.234, 0.092, 13.874], [8.341, 2.5, 13.537], [7.861, 8.221, 13.01], [10.133, 9.734, 8.952], [4.308, 4.276, 17.753], [5.376, 5.931, 17.336]]}, "structure_after_r2SCAN": {"cell_angstrom": [10.5, 10.5, 28.0], "elements": "O O O O Si O O Si Si Si O O Si O O O O Si Si O O O O O Si Si O Si O O O O O Si Si Si O Si Si Si Si O O O O O O Si O O O O O O O O O O Si Si Si O O Si O O Si O O O Si O O O O O Hf O O Hf O O O O Hf O O O O O O O Hf O Hf O Hf O O Hf O O Hf Hf Hf Hf O Hf Hf O O Hf O O Hf O O O O O O Hf Hf O Hf O O O O O Hf Hf Hf O O Hf O Hf O O Hf O O O O Li W Li Li O O W O O Li O O O Li Li O", "tags": "10110100000110001001000101100101011111111000110110010101111011101001000121111222212212211111221112221112111221121212212121112112121222221221122211111111111111111", "positions_angstrom": [[3.117, 7.972, 8.074], [8.428, 9.501, 7.231], [1.304, 2.512, 9.355], [1.658, 6.428, 11.401], [6.46, 1.243, 5.754], [7.136, 6.213, 11.304], [7.334, 5.438, 5.471], [0.918, 10.482, 6.269], [5.293, 10.36, 7.999], [8.407, 6.592, 5.93], [3.147, 2.494, 5.837], [1.562, 1.082, 11.53], [8.335, 6.751, 12.255], [2.041, 4.934, 5.808], [6.105, 4.55, 7.721], [6.341, 0.931, 7.347], [5.081, 10.302, 9.534], [0.314, 2.493, 8.081], [7.405, 8.448, 7.926], [3.382, 9.751, 11.564], [0.814, 1.424, 6.991], [8.409, 8.034, 5.099], [5.873, 8.886, 7.538], [5.179, 5.893, 9.534], [0.693, 5.272, 6.675], [4.885, 9.834, 11.062], [5.569, 0.71, 11.674], [3.574, 0.929, 5.883], [9.287, 2.164, 8.474], [5.01, 2.887, 9.747], [3.861, 0.274, 7.358], [0.17, 6.003, 16.853], [2.281, 0.068, 5.37], [1.581, 7.859, 8.177], [2.04, 5.174, 12.403], [0.983, 2.474, 10.967], [3.604, 3.11, 14.018], [0.684, 7.668, 11.138], [8.838, 1.65, 10.014], [4.683, 4.114, 13.325], [8.284, 8.865, 14.352], [7.872, 6.982, 7.422], [10.147, 10.115, 5.32], [5.003, 0.852, 5.084], [9.609, 7.316, 11.375], [0.755, 8.144, 9.574], [0.218, 3.897, 7.34], [5.888, 2.218, 11.059], [7.006, 9.528, 15.048], [9.927, 5.966, 5.904], [1.153, 6.205, 7.903], [5.362, 8.257, 11.133], [7.592, 0.254, 5.094], [1.228, 5.435, 13.777], [3.555, 4.084, 7.848], [9.86, 2.41, 11.065], [8.772, 5.658, 13.313], [5.561, 3.272, 12.2], [2.033, 10.231, 12.321], [6.264, 4.364, 6.089], [6.134, 7.032, 10.341], [7.362, 2.197, 10.404], [1.566, 3.789, 11.67], [4.898, 4.13, 8.762], [9.008, 0.068, 10.122], [6.743, 2.852, 5.64], [3.355, 4.049, 6.222], [0.964, 9.009, 12.007], [0.94, 9.397, 7.472], [4.732, 4.597, 5.534], [8.635, 9.6, 5.622], [7.193, 8.033, 9.48], [4.368, 9.33, 21.1], [9.216, 7.794, 15.198], [0.402, 4.213, 18.846], [0.104, 2.288, 17.373], [5.329, 9.919, 16.164], [7.137, 0.584, 22.86], [1.839, 9.329, 20.894], [0.597, 2.331, 22.482], [7.137, 7.586, 22.871], [5.691, 7.764, 18.686], [7.136, 4.079, 22.866], [4.694, 4.085, 22.908], [2.722, 1.702, 14.991], [4.693, 7.579, 22.911], [4.372, 2.333, 21.095], [8.26, 7.577, 19.267], [5.959, 0.304, 17.924], [8.184, 4.102, 19.272], [2.911, 4.126, 19.186], [3.115, 7.536, 19.216], [5.842, 2.331, 22.488], [9.615, 9.33, 21.103], [1.739, 2.348, 18.683], [8.053, 2.391, 17.39], [6.777, 2.22, 18.804], [4.695, 0.583, 22.911], [7.088, 5.839, 20.91], [5.84, 9.33, 22.492], [8.199, 0.555, 19.314], [8.147, 5.872, 17.334], [9.377, 3.982, 17.498], [0.592, 5.831, 22.484], [9.602, 0.556, 17.747], [1.838, 9.476, 18.749], [0.54, 7.558, 18.966], [3.254, 7.581, 21.379], [5.836, 5.832, 22.492], [9.077, 0.884, 15.746], [0.362, 9.42, 17.266], [8.501, 7.583, 21.393], [4.432, 0.712, 15.178], [7.086, 9.332, 20.906], [6.797, 5.659, 18.759], [4.371, 5.833, 21.092], [9.949, 4.085, 22.913], [8.321, 9.307, 17.396], [1.89, 7.584, 22.858], [4.955, 7.884, 15.907], [9.617, 5.834, 21.098], [10.122, 5.777, 14.878], [7.036, 9.278, 18.886], [2.997, 0.627, 19.254], [3.257, 4.082, 21.376], [3.514, 9.185, 17.34], [2.777, 6.237, 17.094], [1.844, 2.334, 20.894], [5.738, 3.838, 18.707], [1.89, 4.078, 22.851], [1.582, 5.794, 18.758], [3.259, 0.581, 21.377], [8.505, 4.083, 21.391], [9.95, 0.582, 22.911], [9.619, 2.335, 21.099], [0.595, 9.329, 22.484], [9.326, 4.131, 15.446], [8.507, 0.582, 21.388], [1.89, 0.579, 22.848], [5.761, 4.793, 14.26], [9.578, 7.662, 17.584], [1.841, 5.838, 20.898], [9.948, 7.579, 22.915], [7.092, 2.337, 20.905], [2.696, 2.295, 16.881], [8.922, 9.503, 11.653], [4.153, 7.34, 17.526], [7.605, 4.137, 14.052], [4.606, 7.135, 8.009], [9.215, 10.051, 13.526], [0.54, 0.576, 19.138], [9.501, 1.34, 14.137], [3.657, 5.161, 12.539], [0.628, 2.073, 14.206], [5.74, 6.123, 15.474], [2.192, 0.009, 13.866], [8.263, 2.37, 13.5], [7.786, 8.109, 12.972], [10.191, 9.723, 8.993], [4.162, 4.12, 17.731], [5.244, 5.796, 17.339]]}, "run_times": ["melt and quench of 2 cells with the learned potential PET-MAD, 64 runs (161 atoms): 2,930 to 5,419 s each on 4 vCPUs (AMD EPYC, Intel Xeon).", "r²SCAN relaxation, 127 runs (161 atoms): 95 to 744 s each on 16 vCPUs (AMD EPYC, Intel Xeon).", "HSE06 single point, 4 runs (161 atoms): 447 to 603 s each on 16 vCPUs (AMD EPYC, Intel Xeon)."]}